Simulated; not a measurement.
{"fragment": "Al(CH3)3", "formula": "AlC3H9", "covered_by": "F*, 8 in the cell, or 7.1 a nm²", "face": "Mo(110)", "about": "Part of a network of reactions for the thermal atomic layer deposition of Mo on itself. The slab was cut from the crystal at rev-vdW-DF2's lattice (a = 3.149 Å), and is 6.7 Å thick, with its lowest 50% of atoms held. In rev-vdW-DF2's tests of this slab with Cl, CO and an adatom, a finer k-mesh than the energies' moved an energy of adsorption by up to 0.03 eV (1.5%), a wider cell (where the site was the same) by 0.02 eV (0.8%), and more held layers by 0.02 eV (0.9%), where the percentages are of those energies' mean size. ", "method": "Plane-wave PAW DFT in our DFT code. rev-vdW-DF2 made the structures and vibrations, from starts that learned potentials proposed, and r²SCAN+rVV10, optB88-vdW and RPBE are single points on those structures. optB88-vdW is close kin to rev-vdW-DF2, so their agreement shows little. RPBE has no dispersion, so it binds large fragments too weakly, to the slab and to each other. A star marks what is adsorbed. Energies are electronic, with no zero-point energy unless they say so. PET-MAD ran with D3 dispersion. The slab is Mo64, with its lowest 32 atoms held, in a cell of 1.12 nm² by 25 Å, with a dipole correction. Its k-mesh is 2×2 shifted for structures and 3×3 for energies, which are extrapolated from a Gaussian smearing of 0.2 eV. Each energy had a search for lower electronic states. rev-vdW-DF2's also tested for a magnet, and the other methods have spin only where it found one. In a bond or a structure the slab's atoms are marked (s) and the layer's (l), and z is from the slab's highest atom under the layer alone. Atoms count as bonded within 1.22 times the sum of their covalent radii plus 0.1 Å, and hollows of different stacking aren't told apart. Wavenumbers are with the slab held still, so by the reduced mass the stretch of a bond to one of its atoms is too low, by up to about half where that atom is much the lighter. The layer is held still too, so the stretch of a heavy atom's bond to one of its light atoms can be several times too low. The layer's copies are spectators, and whatever the equation names is added to them. Every structure has that same count, which stay whole on the slab but are arranged anew, and its energy is taken against the layer alone, as its own search arranged it, which needn't be the lowest way. What is added can squeeze the spectators into the rest of a small cell, which can cost more than on a wide face at this coverage. Only a metal atom that is added, bare or in a complex, may bond to spectators, and not if one of its ligands is their like. Any other bond to one counts as another species, and so as another step. Whether such a layer would form, or last at a process's temperature, isn't tested here.", "the_layer_alone_in_rev-vdW-DF2": {"copies_by_their_bonds": {"F to 2 Mo": 8}}, "known_errors": ["Against 9 binding energies of H, O and small molecules on Ru, Rh and Ir, derived from measurements, the mean absolute error was 0.33 eV (29% of the mean size) in rev-vdW-DF2, 0.49 (43%) in r²SCAN+rVV10, 0.33 (29%) in optB88-vdW and 0.29 (25%) in RPBE. In rev-vdW-DF2, all of them were too strong. RPBE's error is mostly that of NH₃ and two alkanes, which it binds too weakly or not at all. In rev-vdW-DF2, 7 differences between them of over 0.2 eV (0.61 on average) were 25% off, and 100% had the right sign. So rev-vdW-DF2 missed our pass mark (0.2 eV and 25%, with differences under 50% off and 85% right in sign). Trends between faces are barely tested. No measured case had a halogen, a precursor or a large ligand, or was on Mo or a compound.", "In all 26 whole reactions that were checked against tabulated enthalpies (of metal halides, carbonyls and RuO₄), all four methods put the way from the gaseous precursor to the film too far uphill, by a mean 1.6 to 1.9 eV a molecule (47% to 57% of the mean size). Their spread doesn't show this error, and how it's shared among the steps is unknown.", "That check is of clean faces. Among spectators only two values were checked, water's binding among O on Ru and CO's barrier to burning among O on Rh (with 0.44 of a layer, against the measured 0.5), and the mean absolute error was 0.18 eV (20% of the mean size) in rev-vdW-DF2, 0.33 (37%) in r²SCAN+rVV10, 0.18 (21%) in optB88-vdW and 0.27 (30%) in RPBE. These are too few for a pass.", "A lower arrangement may exist. A fragment that is no step's reactant has seldom had such a start.", "Of 161 random states and tops on covered faces, a search twice as long from another seed found one lower by over 0.1 eV for 29 (18%), by 1.12 eV at most, and only a higher one for 25. It found one for 1 of the 2 that had none.", "In 14 random cases with no spin in the narrower cells, VASP's r²SCAN+rVV10 gave the saddles' heights over their two ends within 0.008 eV of this program's on average (1.0% of their mean size), and 0.04 eV at worst."], "search": "The learned potential PET-MAD relaxed 56 starts, and then 32 changes to the lowest. The starts brought the free molecule down onto the layer or into a hole in it, or took its poses from the clean face, so a lower form may lie behind a barrier. Some were set aside, as it broke up (4 starts). Another learned potential relaxed the lowest again. DFT relaxed 6 of the proposed structures.", "reaction": "Al(CH3)3(g) → Al(CH3)3*", "its_energy_eV": {"covered": {"rev-vdW-DF2": -1.46, "r²SCAN+rVV10": -2.02, "optB88-vdW": -1.35, "RPBE": 0.22, "range": "2.24 eV, 177% of their mean size (0.67 eV without RPBE)", "signs": "differ, but only by RPBE's"}, "clean": {"rev-vdW-DF2": -1.86, "r²SCAN+rVV10": -2.17, "optB88-vdW": -1.77, "RPBE": -0.57}}, "rise_from_the_clean_face_eV": {"rev-vdW-DF2": 0.39, "r²SCAN+rVV10": 0.14, "optB88-vdW": 0.42, "RPBE": 0.78, "range": "0.64 eV, 148% of their mean size (0.28 eV without RPBE)", "signs": "agree"}, "entrance": "PET-MAD pressed the molecule through the layer onto the slab and lifted it off in several ways, and DFT relaxed only the highest point of the lowest one or two, with the height of its centre held and springs that keep its bonds from stretching far, which can raise it. A point whose layer then moved by over 0.8 Å is passed over, so the easiest way in may be lower. It lay 3.4 Å from the slab, and at -0.35 eV against the free molecule in rev-vdW-DF2. So no clear barrier over the gas was seen, but the potential may hide one further in.", "in_rev-vdW-DF2": {"bonded": "Al to 3 Mo; C to 1 Mo (×3)", "bonded_on_the_clean_face": "Al to 3 Mo; C to 1 Mo (×3)", "bonds_to_the_slab_Å": {"Al1–Mo(s)": [2.68, 2.71, 2.72], "C2–Mo(s)": [2.65], "C6–Mo(s)": [2.62], "C10–Mo(s)": [2.55]}, "own_bonds_Å": {"Al1–C2": 2.0, "Al1–C6": 2.01, "Al1–C10": 2.02}, "bader_charge_e": "not given, as its basins were doubtful", "work_function_eV": {"the_layer_alone": 5.54, "with_it": 4.7}, "wavenumbers_cm-1": "114 130 146 176 189 197 206 213 234 258 269 283 385 447 484 560 594 611 615 661 665 1183 1200 1208 1318 1331 1335 1361 1367 1375 2628 2675 2777 2937 2939 2940 3011 3014 3021", "to_the_nearest_spectators_Å": ["H13–F(l) 2.26", "H5–F(l) 2.54", "H7–F(l) 2.75"], "structure_Å": "Al1 0.00 0.00 2.12; C2 1.75 0.83 2.62; H3 1.44 1.59 3.37; H4 2.43 1.43 1.96; H5 2.41 0.09 3.08; C6 -0.37 -1.91 2.60; H7 -0.62 -2.78 1.93; H8 -1.25 -1.87 3.27; H9 0.51 -2.27 3.15; C10 -1.53 1.24 2.57; H11 -2.19 0.62 3.20; H12 -1.05 2.03 3.17; H13 -2.27 1.80 1.96; Mo(s) 1.43 0.89 -0.01; Mo(s) -0.50 -1.63 0.00; Mo(s) -1.33 1.03 0.03; F(l) -4.45 2.29 1.59; F(l) 4.46 -0.24 1.63; F(l) -3.27 -3.35 1.44"}, "doubts": ["Some of these results are doubtful; see the notes after them."], "notes_on_the_results": {"doubts": ["In rev-vdW-DF2 3 of 5 starts of Al(CH3)3* on the clean face didn't stay as they were. The lowest of those became Al(CH3)* + 2 CH3*, 1.31 eV below the given state, which may be short-lived."]}, "run_times": ["a search for a fragment's layers with the learned potential PET-MAD (90 atoms): 5,253 s on 16 vCPUs (AMD EPYC).", "anneals by molecular dynamics, and relaxations with a learned potential, and not DFT (72 atoms): 98 s on one shared H100.", "relaxations with a learned potential, and not DFT, 2 runs (72 to 85 atoms): 1 to 2 s each on one shared H100.", "rev-vdW-DF2 relaxation of a slab in our DFT code, 11 runs (72 to 85 atoms): 40 to 457 s each on 16 vCPUs (AMD EPYC, Intel Xeon).", "rev-vdW-DF2 single point on a slab in our DFT code, with a search for lower electronic states, 7 runs (72 to 85 atoms): 25 to 893 s each on 16 vCPUs (AMD EPYC, Intel Xeon).", "a search for a fragment's poses with the learned potential PET-MAD (77 atoms): 574 s on 16 vCPUs (AMD EPYC).", "a search for a fragment's poses among spectators with the learned potential PET-MAD (85 atoms): 838 s on 16 vCPUs (Intel Xeon).", "r²SCAN+rVV10 single point on a slab in our DFT code, with a search for lower electronic states, 4 runs (72 to 85 atoms): 157 to 248 s each on 16 vCPUs (AMD EPYC, Intel Xeon).", "optB88-vdW single point on a slab in our DFT code, with a search for lower electronic states, 4 runs (72 to 85 atoms): 64 to 119 s each on 16 vCPUs (AMD EPYC, Intel Xeon).", "RPBE single point on a slab in our DFT code, with a search for lower electronic states, 4 runs (72 to 85 atoms): 43 to 105 s each on 16 vCPUs (AMD EPYC, Intel Xeon).", "rev-vdW-DF2 force constants of an adsorbate by finite differences in our DFT code, 3 runs (85 atoms): 607 to 3,928 s each on 16 vCPUs (Intel Xeon).", "rev-vdW-DF2 relaxation with a molecule's height held in our DFT code, with the learned potential PET-MAD choosing the steps, 2 runs (85 atoms): 221 to 352 s each on 16 vCPUs (Intel Xeon)."]}